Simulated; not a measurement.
{"formula": "La3Au4Ge4", "space_group": "C2/m", "property": "optical response and colour of a metal", "method": {"name": "r²SCAN", "program": "dft", "known_error": "In our tests on 21 metals, its reflectance near 633 nm missed the measured one by 4 percentage points in the median, but by 19 to 28 in copper, TiN and AuAl₂, and in an earlier test by 38 in VN."}, "notes": ["The spectrum is that of independent particles, without local fields or spin–orbit coupling. The free electrons' damping isn't calculated, but taken as 0.1 eV. The transitions between bands are smeared by 0.1 eV, and their lifetimes, which would smooth peaks and dips, are left out.", "A reflectance is a flat surface's at normal incidence, and the colour is that of its mirror reflection in daylight. They and ε are means over polarisations. The film is free-standing and has that mean ε, and the sunlight is AM1.5G. The sphere is far smaller than the wavelength, and a value for a range is a mean over photon energy.", "r²SCAN puts the filled d bands of Au too high, so any transitions from them begin too low, in a true metal by some tenths of an eV. r²SCAN misplaces the f levels of La, so the transitions from or to them are unreliable.", "The lowest plasmon is taken as the first energy at which ε₁ rises through zero with an ε₂ under 2, or under 5 if that zero is sharp. The strongest peak of energy loss can lie far higher. Over 8 eV ε₁ often grazes zero, so the plasmon can be many eV wide, and another zero could have counted. Its energy hasn't been tested against measurement."], "values": {"unscreened_plasma_energy_of_free_electrons_eV": 2.91, "least_unscreened_plasma_energy_over_polarisations_eV": 2.1, "polarisation_of_plasmon_and_onset": "in the direction in which the crystal conducts best", "lowest_plasmon_eV": 12.89, "interband_onset_eV": null, "reflectance_percent": {"450 nm": 45, "550 nm": 47, "633 nm": 49, "650 nm": 49}, "permittivity_at_633_nm": {"ε1": 3.7, "ε2": 17}, "interband_ε2": {"0.5 eV": 51, "0.75 eV": 35, "1 eV": 28, "1.25 eV": 24, "1.5 eV": 17, "2 eV": 17, "3 eV": 13, "5 eV": 8.9}, "colour_CIELAB": {"L*": 75, "a*": 1, "b*": 2, "C*": 2}, "sunlight_absorbed_by_an_opaque_piece_percent": 49, "daylight_through_a_10_nm_film_percent": 28, "width_of_hyperbolic_range_eV": 0.0, "absorption_of_a_small_sphere_in_water_um2_per_um3": {"400 to 700 nm": 15, "700 to 1350 nm": 6.0}, "mean_interband_ε2_from_800_to_2500_nm": 29}, "structure": {"cell": {"a": 26.134, "b": 4.43, "c": 4.367, "beta": 99.57}, "sites": [["La", "2a", 0, 0, 0], ["La", "4i", 0.3499, 0, 0.8514], ["Au", "4i", 0.0947, 0, 0.6009], ["Au", "4i", 0.2509, 0, 0.2484], ["Ge", "4i", 0.1924, 0, 0.6901], ["Ge", "4i", 0.4515, 0, 0.4728]], "relaxed_in": "r²SCAN", "starting_structure": "a calculated one from the Alexandria database"}, "ground_state": {"method": "r²SCAN", "program": "dft", "energy_above_hull_meV_per_atom": 0, "magnetic_order": "none"}, "notes_on_the_results": {"notes": ["The free electrons' plasma energy is 2.91 eV (3.3 along c, 3.2 along b and 2.1 perpendicular to the bc plane). The plasmon is given for light polarised in the direction in which the crystal conducts best. That polarisation's ε₁ first rises through zero at 0.78 eV, but with an ε₂ of 13 that is too damped to count as a plasmon. The lowest zero that is sharp, or has little loss, is the plasmon at 12.89 eV.", "For light polarised in the direction in which the crystal conducts best, the ε₂ of the transitions between bands is already over 1 at 0.3 eV, the lowest energy that is looked at, so no onset is given. A clear window, in which it stays under 1 just above the plasmon, is looked for only where the plasmon lies under 5 eV.", "At 633 nm, by axis, ε is −2.0 + 18i perpendicular to the bc plane, 5.9 + 14i along c and 7.0 + 20i along b. Depending on the polarisation, the reflectance runs from 43 to 54%, a contrast of 11 points.", "The absorption of a small sphere of it in water has no strong, clear peak between 0.5 and 5 eV, but rises to 56 μm² per μm³ by 5 eV. The sphere's plasmon needs ε₁ near −3.5 and a small ε₂.", "From 0.76 eV to 3.47 eV, ε₁ is negative for one polarisation and positive for another, and that is the widest of several such stretches. But to count as hyperbolic it has to be larger in size than ε₂ in both, and no such range is 0.05 eV wide. Within that stretch it comes nearest at 1.24 eV, where ε is −8.0 + 31i nearly perpendicular to the bc plane and 6.0 + 22i at 3° from c."]}, "run_times": {"this_property": ["r²SCAN single point with independent-particle optics (11 atoms, 240 k-points, 191 bands, k·p interpolation between the k-points): 85 s on 16 vCPUs (AMD EPYC)."]}}